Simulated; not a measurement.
{"formula": "Sc2Fe3Ge4", "space_group": "Fmmm", "property": "magnetic moments under pressure", "method": {"name": "r²SCAN, from cells of slightly less and more volume with the shape and atoms relaxed, at 0 K", "program": "dft", "known_error": "In our tests of r²SCAN on three strongly magnetic metals, the net moment's fall with pressure was within 12% of the measured one in two of them, but three times too small in YFe₂, and in 29 crystals whose d ln m/d ln V was 1 or more, another meta-GGA found no magnetic order in half, and typically differed by a factor of two in the rest."}, "notes": ["The remaining notes are on the crystal's structure and ground state.", "r²SCAN puts the magnetic metals Cr, Fe and Co too low in energy beside many of their compounds, so one that has been made can seem unstable, most of all where that element is among its competing phases.", "r²SCAN can give a metal moments that are too large, or that the real one lacks, and can choose the wrong order."], "structure": {"cell": {"a": 5.112, "b": 9.008, "c": 12.126}, "sites": [["Sc", "8i", 0, 0, 0.3629], ["Fe", "4a", 0, 0, 0], ["Fe", "8e", 0.25, 0.25, 0], ["Ge", "16m", 0, 0.164, 0.1627]], "relaxed_in": "r²SCAN", "starting_structure": "a calculated one from the Alexandria database"}, "values": {"log_moment_slope_with_log_volume": 0.91, "hydrostatic_bulk_modulus_GPa": 103}, "ground_state": {"method": "r²SCAN", "program": "dft", "energy_above_hull_meV_per_atom": 101, "magnetic_order": "ferromagnetic"}, "notes_on_the_results": {"notes": ["With 2% less and more volume (steps of 0.02 in ln V), and the shape and atoms relaxed, in the same magnetic order, the pressure changes by +2.15 and −1.98 GPa, which is a bulk modulus of 103 GPa. Each 1% of volume changes a by 0.36%, b by 0.36% and c by 0.28%.", "The integral of the spin density's size, which is 1.01 μB per atom, changes by −1.88% when squeezed and by +1.75% when stretched, so d ln m/d ln V is 0.91. The net moment changes by −0.095 and +0.084 μB per formula unit."]}, "run_times": {"this_property": ["r²SCAN relaxation in a fixed cell, 6 runs (9 atoms, 675 k-points, spin-polarised): from 33 s (2 steps) to 64 s (4 steps) on 16 vCPUs (Intel Xeon), summing to 4.4 min."]}}